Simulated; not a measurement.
{"formula": "HfMoCr4", "space_group": "F-43m", "property": "optical response and colour of a metal", "method": {"name": "r²SCAN", "program": "dft", "known_error": "In our tests on 21 metals, its reflectance near 633 nm missed the measured one by 4 percentage points in the median, but by 19 to 28 in copper, TiN and AuAl₂, and in an earlier test by 38 in VN."}, "notes": ["The spectrum is that of independent particles, without local fields or spin–orbit coupling. The free electrons' damping isn't calculated, but taken as 0.1 eV. The transitions between bands are smeared by 0.1 eV, and their lifetimes, which would smooth peaks and dips, are left out.", "A reflectance is a flat surface's at normal incidence, and the colour is that of its mirror reflection in daylight. They and ε are means over polarisations. The film is free-standing and has that mean ε, and the sunlight is AM1.5G. The sphere is far smaller than the wavelength, and a value for a range is a mean over photon energy.", "The lowest plasmon is taken as the first energy at which ε₁ rises through zero with an ε₂ under 2, or under 5 if that zero is sharp. The strongest peak of energy loss can lie far higher. Over 8 eV ε₁ often grazes zero, so the plasmon can be many eV wide, and another zero could have counted. Its energy hasn't been tested against measurement.", "The remaining notes are on the crystal's structure and ground state.", "r²SCAN puts the magnetic metals Cr, Fe and Co too low in energy beside many of their compounds, so one that has been made can seem unstable, most of all where that element is among its competing phases."], "structure": {"cell": {"a": 6.908}, "sites": [["Hf", "4a", 0, 0, 0], ["Mo", "4c", 0.25, 0.25, 0.25], ["Cr", "16e", 0.6244, 0.6244, 0.6244]], "relaxed_in": "r²SCAN", "starting_structure": "a calculated one from the Alexandria database"}, "values": {"unscreened_plasma_energy_of_free_electrons_eV": 4.01, "lowest_plasmon_eV": 10.33, "interband_onset_eV": null, "reflectance_percent": {"450 nm": 63, "550 nm": 66, "633 nm": 65, "650 nm": 65}, "permittivity_at_633_nm": {"ε1": 7.6, "ε2": 49}, "interband_ε2": {"0.5 eV": 53, "0.75 eV": 34, "1 eV": 29, "1.25 eV": 35, "1.5 eV": 38, "2 eV": 48, "3 eV": 25, "5 eV": 9.3}, "colour_CIELAB": {"L*": 85, "a*": -2, "b*": 2, "C*": 3}, "sunlight_absorbed_by_an_opaque_piece_percent": 37, "daylight_through_a_10_nm_film_percent": 8, "absorption_of_a_small_sphere_in_water_um2_per_um3": {"400 to 700 nm": 7.6, "700 to 1350 nm": 2.4}, "mean_interband_ε2_from_800_to_2500_nm": 36}, "ground_state": {"method": "r²SCAN", "program": "dft", "energy_above_hull_meV_per_atom": 229, "magnetic_order": "none"}, "notes_on_the_results": {"notes": ["The mean ε₁ first rises through zero at 0.73 eV, but with an ε₂ of 39 that is too damped to count as a plasmon. The lowest zero that is sharp, or has little loss, is the plasmon at 10.33 eV.", "Up to 8 eV, the mean ε₂ of the transitions between bands has a local peak of 53 at 1.8 eV. It is already over 1 at 0.3 eV, the lowest energy that is looked at, so no onset is given. A clear window, in which it stays under 1 just above the plasmon, is looked for only where the plasmon lies under 5 eV.", "The absorption of a small sphere of it in water has no strong, clear peak between 0.5 and 5 eV, but rises to 48 μm² per μm³ by 5 eV. The sphere's plasmon needs ε₁ near −3.5 and a small ε₂."]}, "run_times": {"this_property": ["r²SCAN single point with independent-particle optics (6 atoms, 9×9×9 k-mesh, 106 bands, k·p interpolation between the k-points): 48 s on 4 vCPUs (AMD EPYC)."]}}